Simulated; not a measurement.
{"formula": "AlTa7N8", "space_group": "Fm-3m", "property": "surface energy and work function", "of": {"face": "(3 3 1)", "terminations": ["2 N, with 4 Ta at 0.37 Å beneath it as cut", "2 N, with AlTa3 at 0.48 Å beneath it as cut"]}, "method": {"name": "r²SCAN on a slab", "program": "dft", "known_error": "In our r²SCAN tests, work functions were 0.2 eV too low on average and up to 0.7 (37 faces of 16 crystals), and five elements' mean surface energies within 21% of measurement; compounds' are untested."}, "notes": ["The surface stress is rough: in our test on one face of a metal, it went from 0.8 to 1.9 N/m with the mesh and the thickness.", "The cut parts a slightly buckled plane of atoms, and a face that ends in the whole plane can have very different values.", "The slab's two sides differ, so its energy and stress are their means, and any pair of numbers is in the order of the terminations.", "The slab is bare and stoichiometric. A learned potential (PET-OMat) chose its cut and starting positions, from which r²SCAN relaxed it, with its middle held. A reconstruction may have been missed, and no other thickness was tried.", "The values leave out spin–orbit coupling."], "caution": "Some of these results are doubtful; see the notes after them.", "structure": {"cell": {"a": 8.722}, "sites": [["Al", "4a", 0, 0, 0], ["Ta", "4b", 0.5, 0.5, 0.5], ["Ta", "24d", 0, 0.25, 0.25], ["N", "8c", 0.25, 0.25, 0.25], ["N", "24e", 0.2285, 0, 0]], "relaxed_in": "r²SCAN", "starting_structure": "an ordered model of a disordered alloy, made by putting other elements into a structure from the Materials Project or the Crystallography Open Database and relaxing it with the learned potential PET-OMat", "slab": {"atoms": 96, "thickness_A": 12.0, "surface_cell": {"a": 6.17, "b": 13.79, "gamma": 77.1}}}, "values": {"mean_surface_energy_J_per_m2": 1.95, "work_function_eV": [4.09, 4.1], "mean_tensile_surface_stress_averaged_over_directions_N_per_m": 1.5, "outer_atoms_move_out_from_slab_middle_A": [{"N": 0.08}, {"N": {"least": -0.21, "greatest": -0.03}}]}, "ground_state": {"method": "r²SCAN", "program": "dft", "energy_above_hull_meV_per_atom": 373, "magnetic_order": "none"}, "notes_on_the_results": {"notes": ["Relaxing moves Al atoms by up to 1.4 Å, so the values are of a face that has rearranged, and may no longer end as it was cut.", "Relaxed in a learned potential, the crystal itself gains a little by distorting, which may have lowered this surface energy by up to 0.16 J/m².", "The cut breaks 32.6 Ta–Ta (3.08 Å), 31.4 Ta–N (2.18 to 2.37 Å), 10.9 Al–Ta (3.08 Å) and 2.4 Al–N (1.99 Å) bonds per nm², for the two new faces together.", "Another cut of this face gives 1.95 J/m², as the mean of its two sides."]}, "run_times": {"this_property": ["The learned potential PET-OMat, first guess at the structure, which DFT may not use (16 atoms): 7 s on 4 vCPUs (Intel Xeon).", "The learned potential PET-OMat, screening and relaxations of candidate slabs, 4 runs (at most 112 atoms): from 45 s (1 face) to 3.0 min (7 faces) on 16 vCPUs, summing to 6.0 min.", "r²SCAN relaxation in a fixed cell, 5 runs (cell with vacuum): from 2.6 min (64 atoms, 30 k-points, 12 steps) to 15 min (96 atoms, 18 k-points, 27 steps) on 16 vCPUs, summing to 30 min.", "r²SCAN single point, 7 runs: from 54 s (16 atoms, 1,188 k-points) to 4.2 min (96 atoms, 36 k-points, cell with vacuum) on 16 vCPUs, summing to 17 min.", "r²SCAN single point (16 atoms, 1,386 k-points): 2.3 min on 4 vCPUs (AMD EPYC).", "Together these used 14 vCPU-hours.", "These runs were for 5 cuts of its faces together."]}}